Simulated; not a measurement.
{"formula": "V3Rh2Pt", "space_group": "P4/mmm", "property": "relaxed structure and formation energy", "method": {"name": "r²SCAN", "program": "dft", "known_error": "On magnetic metals in our tests, it missed measured formation enthalpies by 0.08 eV per atom and volumes by 2% on average. Its competing phases and elements may have used any of our builds. Put on one zero, their energies agreed within 0.13 meV per atom in nine of ten, but about one magnetic run in fifty ended in another state."}, "notes": ["A learned potential took the relaxation's first steps, and DFT finished it. No distortion of lower symmetry was looked for, except any that an order of spins or orbitals brings, so the crystal may be unstable against one.", "The values with spin–orbit coupling rest on a further run, with no atom moved and the spins started along c. All the others leave it out.", "The hull is built from a list of measured and predicted phases of these elements, in the same method. Most of those were relaxed by a learned potential and then loosely by DFT, which in a few left the potential's cell as it was.", "In our tests the cohesive energies of 22 transition metals missed by 0.4 eV per atom on average, and a compound carries its elements' errors in proportion.", "The states at the Fermi level are averaged over about 0.1 eV.", "A label such as V1 counts that element's sites, in the structure's order.", "The formation energy is relative to bcc V, fcc Rh and fcc Pt.", "Our list of phases has no other structure of this formula, so none was compared.", "r²SCAN can give a metal moments that are too large, or that the real one lacks, and can choose the wrong order."], "values": {"formation_energy_eV_per_atom": -0.476, "energy_above_hull_meV_per_atom": 45, "cohesive_energy_eV_per_atom": 5.57, "band_gap_eV": 0.0, "states_at_fermi_level_per_eV_per_atom": 0.92, "unenhanced_sommerfeld_coefficient_mJ_per_K2_per_mol_of_atoms": 2.16, "density_g_per_cm3": 11.19, "volume_Å3_per_atom": 13.7, "magnetic_order": "antiferromagnetic", "kind_of_order_is_decided_in_this_method": true, "net_moment_μB_per_formula_unit": 0.0, "formation_energy_with_spin_orbit_eV_per_atom": -0.473, "band_gap_with_spin_orbit_eV": 0.0, "states_at_fermi_level_with_spin_orbit_per_eV_per_atom": 0.91, "dimensions_of_bonding": 3, "is_polar": false, "nearest_neighbours_Å": {"V–Rh": 2.64, "Pt–Pt": 2.72}, "neighbours": {"V1": "8 Rh at 2.64 Å and 4 V at 2.72 Å [cuboctahedron]", "V2": "4 Rh at 2.65 Å, 4 V at 2.72 Å and 4 Pt at 2.73 Å [cuboctahedron]", "Rh": "8 V (4 at 2.64 and 4 at 2.65 Å) and 4 Rh at 2.72 Å [cuboctahedron]", "Pt": "4 Pt at 2.72 Å and 8 V at 2.73 Å [cuboctahedron]"}, "shortest_distances_of_other_pairs_Å": {"Rh–Pt": 3.77}, "lowest_mixture_of_other_formulas": [{"formula": "VRh", "space_group": "Cmmm", "share_of_atoms": 0.667, "formation_energy_eV_per_atom": -0.442, "structure_is_from": "the Materials Project"}, {"formula": "VPt", "space_group": "Pmma", "share_of_atoms": 0.333, "formation_energy_eV_per_atom": -0.678, "structure_is_from": "the Materials Project"}], "energy_above_that_mixture_meV_per_atom": 45}, "structure": {"cell": {"a": 2.716, "c": 11.144}, "sites": [["V", "1a", 0, 0, 0], ["V", "2g", 0, 0, 0.3262], ["Rh", "2h", 0.5, 0.5, 0.1619], ["Pt", "1d", 0.5, 0.5, 0.5]], "relaxed_in": "r²SCAN", "before_relaxation": {"source": "a calculated one from the Alexandria database", "space_group": "P4/mmm", "cell": {"a": 2.729, "c": 11.218}, "sites": [["V", "1a", 0, 0, 0], ["V", "2g", 0, 0, 0.327], ["Rh", "2h", 0.5, 0.5, 0.1645], ["Pt", "1d", 0.5, 0.5, 0.5]]}}, "run_times": {"relaxation_and_ground_state": ["The learned potential PET-OMat, first guess at the structure, which DFT may not use (6 atoms): 8 s on 4 vCPUs (Intel Xeon).", "r²SCAN single point, 18 runs: from 11 s (6 atoms, 600 k-points, light settings) to 50 s (12 atoms, 288 k-points, spin-polarised, light settings) on 4 vCPUs (Intel Xeon), summing to 10 min.", "r²SCAN single point, 7 runs (12 atoms, spin-polarised): from 12 s (288 k-points, light settings) to 85 s (300 k-points, light settings) on 16 vCPUs, summing to 4.1 min.", "r²SCAN relaxation, 10 runs (spin-polarised): from 9 s (6 atoms, 484 k-points, 6 steps) to 94 s (12 atoms, 546 k-points, 4 steps) on 16 vCPUs, summing to 5.8 min.", "r²SCAN single point with band energies (12 atoms, 486 k-points, bands at 126 k-points, spin-polarised): 44 s on 16 vCPUs (AMD EPYC).", "r²SCAN single point with density of states (12 atoms, 128 k-points, 1,024-point k-mesh for the density of states, spin-polarised): 31 s on 16 vCPUs (Intel Xeon).", "r²SCAN+SOC single point with density of states (12 atoms, 128 k-points, 1,024-point k-mesh for the density of states): 71 s on 16 vCPUs (Intel Xeon).", "Together these used 4.0 vCPU-hours."]}}